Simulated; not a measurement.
{"formula": "Cs2TeI6", "space_group": "Fm-3m", "property": "the band gap in LAK, TASK, mTASK or HLE17, semilocal stand-ins for a hybrid", "method": {"name": "a meta-GGA made for gaps, starting from the crystal as relaxed in r²SCAN+rVV10", "program": "VASP 6.6.1", "settings": {"functional": "LAK"}, "run_in": "LAK", "in_general": "Each meta-GGA is self-consistent on the ground state's structure and magnetic order, without spin–orbit coupling. In our tests against measured gaps, mean errors for s–p semiconductors and wide-gap insulators were: TASK +0.1 and −0.5 eV, mTASK +0.4 and +0.5, LAK −0.2 and −2.4, HLE17 −0.3 and −1.7, and r²SCAN −0.6 and −2.5. All were low for oxides with empty d shells, and TASK averaged −0.7 in oxides and fluorides. VASP gives the levels, and our own scripts find the band edges. Any check in GPAW calls Libxc through a wrapper of our own for LAK and HLE17, and makes some of its PAW files afresh."}, "structure": {"cell": {"a": 11.683}, "sites": [["Cs", "8c", 0.25, 0.25, 0.25], ["Te", "4a", 0, 0, 0], ["I", "24e", 0.252, 0, 0]], "relaxed_in": "r²SCAN+rVV10", "starting_structure": "a calculated one from the Materials Project"}, "values": {"band_gap_in_LAK_in_eV": 1.43, "excess_of_the_least_direct_gap_over_the_band_gap_in_LAK_in_eV": 0.35}, "notes_on_the_results": {"notes": ["Band gap in LAK, by VASP, on the structure that r²SCAN+rVV10 gave: 1.43 eV, indirect, from W to L. The least direct gap is 1.77 eV, at L.", "Band gap in r²SCAN+rVV10 itself, by our DFT code in the ground state: 1.46 eV, indirect, from Γ to L."]}, "run_times": {"this_calculation": ["VASP, LAK ground state and band-edge search (9 atoms, 3×3×3 k-mesh): 3.8 min on 16 vCPUs (Intel Xeon)."]}}